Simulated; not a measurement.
{"formula": "ErTiSi", "space_group": "P4/nmm", "property": "orbital make-up of the electronic states", "method": {"name": "r²SCAN, with Löwdin's projections of the states", "program": "our DFT code", "known_error": "In our tests on 61 crystals, our DFT code and VASP agreed within 0.05 eV on a centre and 1 point on a share nine times in ten, but another choice of orbitals often changes a share by 10 to 60% of itself, and typically moves a centre by 0.1 eV, or by 0.3 for an early metal's d and 0.7 for a metal's p."}, "notes": ["Our DFT code projects the states on free atoms' orbitals, made orthogonal by Löwdin's method, and our own script averages over energy, so counts and shares are approximate.", "A shell's centre is the mean energy of the middle 80% of its filled states, over all its element's atoms, and its marks are the means around their 10% and 90% points. Its count includes its share of the bonds, so a formally empty shell has one too.", "Energies are from the Fermi level, and states are counted down to −17 eV. A shell may have gaps between its marks, so its centre is a mean and needn't be a level. Weight in a distant band can pull a mark far out, and the centre too.", "Densities of states are of both spins, and are converged to about 5%, except beside narrow peaks and in dips. Those at the Fermi level are averaged over about 0.1 eV, so beside a steep edge they take in its tail.", "The rest of the states lies in shells that aren't named, such as most elements' outer s, or in no orbital, as between the atoms. Most metals' empty p shells aren't projected on, so their neighbours' counts and shares take in part of that weight.", "The d shell of Er is wide enough to take in part of the neighbours' states, so its weight in the filled states and at the Fermi level can be too high.", "The remaining notes are on the crystal's structure and ground state.", "Er is calculated as trivalent, with its 4f electrons held in the core, so their moment and levels are left out. Its PAW file is pslibrary's, regenerated with an added f projector that was set by agreement with VASP.", "r²SCAN can give a metal moments that are too large, or that the real one lacks, and can choose the wrong order."], "values": {"filled_shells": {"Er 5d": {"electrons_per_atom": 2.1, "centre_eV": -1.93, "lower_mark_eV": -6.2, "upper_mark_eV": -0.3}, "Ti 3d": {"electrons_per_atom": 2.9, "centre_eV": -1.39, "lower_mark_eV": -3.8, "upper_mark_eV": -0.4}, "Si 3p": {"electrons_per_atom": 3.3, "centre_eV": -2.41, "lower_mark_eV": -4.0, "upper_mark_eV": -1.0}}, "states_at_the_fermi_level_per_eV_per_atom": 0.41, "mean_states_per_eV_per_atom_in_ranges_from_the_fermi_level": {"−1.5 to 0 eV": 0.76, "−0.3 to 0 eV": 0.46, "0 to 0.3 eV": 0.53, "0 to 1.5 eV": 0.67}, "shares_at_the_fermi_level_percent": {"Er 5d": 44, "Ti 3d": 41, "Si 3p": 8, "the rest": 7}, "states_at_the_fermi_level_per_eV_per_atom_of_its_element": {"Er 5d": 0.54, "Ti 3d": 0.51, "Si 3p": 0.1}}, "structure": {"origin_choice": 2, "cell": {"a": 3.993, "c": 7.561}, "sites": [["Er", "2c", 0.25, 0.25, 0.3481], ["Ti", "2a", 0.75, 0.25, 0], ["Si", "2c", 0.25, 0.25, 0.7588]], "relaxed_in": "r²SCAN", "starting_structure": "a calculated one from the Materials Project"}, "ground_state": {"method": "r²SCAN", "program": "our DFT code", "energy_above_hull_meV_per_atom": 0, "magnetic_order_without_4f_moments": "ferromagnetic"}, "notes_on_the_results": {"notes": ["Within 1.5 eV of the Fermi level the density of states, per eV and atom and averaged over about 0.1 eV, is highest (1.78) at −0.70 eV. It stays above half of that from −0.88 to −0.43 eV. Within 1.5 eV of the Fermi level it is lowest (0.31) at −1.25 eV."]}, "run_times": {"this_property": ["Our DFT code, r²SCAN single point with density of states (6 atoms, 405 k-points, 2,601-point k-mesh for the density of states, spin-polarised): 20 s on 16 vCPUs (AMD EPYC)."]}}